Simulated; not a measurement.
{"formula": "CoB4O7", "space_group": "Cmcm", "property": "infrared spectrum", "method": {"name": "r²SCAN+U (U = 2.3 eV on Co), from the harmonic vibrations at Γ and the Born charges, with those charges from Berry phases, and with the electronic permittivity in HSE06", "program": "dft", "known_error": "In our tests of r²SCAN on 200 measured infrared and Raman lines of 41 crystals, half of the frequencies were within 1.6% and nine in ten within 7%, soft ones worst, but no intensity was compared with a measurement; none of those tests was on a magnet."}, "notes": ["In our tests HSE06's electronic permittivity was 5% below the measured one in MnO, and 7 to 25% below PBEsol+U's in four oxides.", "By symmetry, the optical modes are 10Ag + 11B1g + 7B2g + 8B3g, seen in Raman spectra alone; 8B1u + 10B2u + 9B3u, seen in infrared spectra alone; and 6Au, seen in neither.", "Only a few kinds of bond are examined in naming a mode's motion, so it may also stretch others.", "The magnetic order has less symmetry than the atoms, and the modes are averaged over its domains, so any splitting that it causes is left out.", "The lines are at their harmonic, transverse frequencies. Stability away from Γ wasn't calculated. Intensities are areas, averaged over directions and for a mole of the formula as it's written. A relative one has the largest as 100, and is null where symmetry forbids the line. Brackets give the direction of the field that is absorbed. Only the main shares of the kinetic energy are given.", "The remaining notes are on the crystal's structure and ground state.", "A real form can lie above another if it is made at high pressure or temperature. DFT can also misrank two forms, as r²SCAN puts rutile above anatase, and hcp Co above bcc.", "In our tests on oxides, the gap in r²SCAN with a U missed measured ones by 0.5 eV on average, and was about as often too wide as too narrow.", "r²SCAN+U can choose the wrong magnetic order, or give one to a crystal that really has none."], "caution": "Some of these results are doubtful; see the notes after them.", "structure": {"cell": {"a": 10.859, "b": 6.474, "c": 5.174}, "sites": [["Co", "4c", 0, 0.2421, 0.25], ["B", "8e", 0.2966, 0, 0], ["B", "8g", 0.1172, 0.808, 0.25], ["O", "4c", 0, 0.9208, 0.25], ["O", "8g", 0.22, 0.9756, 0.25], ["O", "16h", 0.1287, 0.3172, 0.5225]], "relaxed_in": "r²SCAN+U (U = 2.3 eV on Co)", "starting_structure": "a calculated one from the Materials Project"}, "values": {"infrared_active_lines": 27, "strongest_line_cm-1": 873, "its_intensity_km_per_mol": 2037, "total_intensity_km_per_mol": 12022, "highest_polar_longitudinal_frequency_cm-1": 1347, "lines": [{"frequency_cm-1": 146, "symmetry": "B3g", "relative_intensity": null, "raman_active": true, "kinetic_energy": "Co 87%"}, {"frequency_cm-1": 153, "symmetry": "B1u (∥ c)", "relative_intensity": 12, "raman_active": false, "kinetic_energy": "Co 52%, O 44%"}, {"frequency_cm-1": 164, "symmetry": "B1g", "relative_intensity": null, "raman_active": true, "kinetic_energy": "Co 57%, O 37%"}, {"frequency_cm-1": 176, "symmetry": "Ag", "relative_intensity": null, "raman_active": true, "kinetic_energy": "Co 98%"}, {"frequency_cm-1": 200, "symmetry": "B2u (∥ b)", "relative_intensity": 5, "raman_active": false, "kinetic_energy": "Co 71%, O 23%"}, {"frequency_cm-1": 208, "symmetry": "B2g", "relative_intensity": null, "raman_active": true, "kinetic_energy": "O 86%"}, {"frequency_cm-1": 263, "symmetry": "B1g", "relative_intensity": null, "raman_active": true, "kinetic_energy": "O 59%, Co 36%"}, {"frequency_cm-1": 263, "symmetry": "B3u (∥ a)", "relative_intensity": 8, "raman_active": false, "kinetic_energy": "Co 69%, O 24%"}, {"frequency_cm-1": 287, "symmetry": "B1u (∥ c)", "relative_intensity": 0, "raman_active": false, "kinetic_energy": "O 88%"}, {"frequency_cm-1": 318, "symmetry": "Au", "relative_intensity": null, "raman_active": false, "kinetic_energy": "O 91%"}, {"frequency_cm-1": 331, "symmetry": "B3g", "relative_intensity": null, "raman_active": true, "kinetic_energy": "O 89%"}, {"frequency_cm-1": 341, "symmetry": "Ag", "relative_intensity": null, "raman_active": true, "kinetic_energy": "O 76%, B 24%"}, {"frequency_cm-1": 364, "symmetry": "B1u (∥ c)", "relative_intensity": 0, "raman_active": false, "kinetic_energy": "O 77%"}, {"frequency_cm-1": 376, "symmetry": "B1g", "relative_intensity": null, "raman_active": true, "kinetic_energy": "O 61%, B 33%"}, {"frequency_cm-1": 398, "symmetry": "B2u (∥ b)", "relative_intensity": 0, "raman_active": false, "kinetic_energy": "O 93%"}, {"frequency_cm-1": 406, "symmetry": "B2g", "relative_intensity": null, "raman_active": true, "kinetic_energy": "O 62%, B 38%"}, {"frequency_cm-1": 452, "symmetry": "B3g", "relative_intensity": null, "raman_active": true, "kinetic_energy": "O 86%"}, {"frequency_cm-1": 452, "symmetry": "B3u (∥ a)", "relative_intensity": 2, "raman_active": false, "kinetic_energy": "O 93%"}, {"frequency_cm-1": 462, "symmetry": "Ag", "relative_intensity": null, "raman_active": true, "kinetic_energy": "O 80%, B 20%"}, {"frequency_cm-1": 472, "symmetry": "B3g", "relative_intensity": null, "raman_active": true, "kinetic_energy": "O 88%"}, {"frequency_cm-1": 476, "symmetry": "B1g", "relative_intensity": null, "raman_active": true, "kinetic_energy": "O 77%, B 23%"}, {"frequency_cm-1": 481, "symmetry": "Au", "relative_intensity": null, "raman_active": false, "kinetic_energy": "O 89%"}, {"frequency_cm-1": 502, "symmetry": "B2g", "relative_intensity": null, "raman_active": true, "kinetic_energy": "O 74%, B 26%"}, {"frequency_cm-1": 522, "symmetry": "B3u (∥ a)", "relative_intensity": 0, "raman_active": false, "kinetic_energy": "O 93%"}, {"frequency_cm-1": 540, "symmetry": "B2u (∥ b)", "relative_intensity": 0, "raman_active": false, "kinetic_energy": "O 91%"}, {"frequency_cm-1": 551, "symmetry": "B2g", "relative_intensity": null, "raman_active": true, "kinetic_energy": "O 73%, B 27%"}, {"frequency_cm-1": 552, "symmetry": "Ag", "relative_intensity": null, "raman_active": true, "kinetic_energy": "O 97%"}, {"frequency_cm-1": 554, "symmetry": "Au", "relative_intensity": null, "raman_active": false, "kinetic_energy": "O 64%, B 36%"}, {"frequency_cm-1": 569, "symmetry": "B1u (∥ c)", "relative_intensity": 10, "raman_active": false, "kinetic_energy": "O 68%, B 31%"}, {"frequency_cm-1": 581, "symmetry": "B1g", "relative_intensity": null, "raman_active": true, "kinetic_energy": "B 58%, O 41%"}, {"frequency_cm-1": 624, "symmetry": "B1u (∥ c)", "relative_intensity": 24, "raman_active": false, "kinetic_energy": "B 50%, O 49%"}, {"frequency_cm-1": 626, "symmetry": "Ag", "relative_intensity": null, "raman_active": true, "kinetic_energy": "O 87%"}, {"frequency_cm-1": 643, "symmetry": "B1g", "relative_intensity": null, "raman_active": true, "kinetic_energy": "O 72%, B 28%", "motion": "stretches B–O"}, {"frequency_cm-1": 646, "symmetry": "B2u (∥ b)", "relative_intensity": 0, "raman_active": false, "kinetic_energy": "O 86%"}, {"frequency_cm-1": 658, "symmetry": "B3g", "relative_intensity": null, "raman_active": true, "kinetic_energy": "B 66%, O 34%"}, {"frequency_cm-1": 674, "symmetry": "B3u (∥ a)", "relative_intensity": 27, "raman_active": false, "kinetic_energy": "O 51%, B 49%"}, {"frequency_cm-1": 689, "symmetry": "B2g", "relative_intensity": null, "raman_active": true, "kinetic_energy": "B 50%, O 50%", "motion": "stretches B–O"}, {"frequency_cm-1": 711, "symmetry": "B1u (∥ c)", "relative_intensity": 50, "raman_active": false, "kinetic_energy": "O 62%, B 38%", "motion": "stretches B–O"}, {"frequency_cm-1": 717, "symmetry": "B2u (∥ b)", "relative_intensity": 53, "raman_active": false, "kinetic_energy": "B 75%, O 25%", "motion": "stretches B–O"}, {"frequency_cm-1": 717, "symmetry": "Au", "relative_intensity": null, "raman_active": false, "kinetic_energy": "O 59%, B 41%", "motion": "stretches B–O"}, {"frequency_cm-1": 719, "symmetry": "Ag", "relative_intensity": null, "raman_active": true, "kinetic_energy": "O 53%, B 47%"}, {"frequency_cm-1": 722, "symmetry": "B3u (∥ a)", "relative_intensity": 6, "raman_active": false, "kinetic_energy": "O 53%, B 47%"}, {"frequency_cm-1": 745, "symmetry": "B1g", "relative_intensity": null, "raman_active": true, "kinetic_energy": "O 87%"}, {"frequency_cm-1": 746, "symmetry": "B2u (∥ b)", "relative_intensity": 5, "raman_active": false, "kinetic_energy": "O 78%, B 22%"}, {"frequency_cm-1": 769, "symmetry": "B3g", "relative_intensity": null, "raman_active": true, "kinetic_energy": "O 98%"}, {"frequency_cm-1": 782, "symmetry": "B2u (∥ b)", "relative_intensity": 27, "raman_active": false, "kinetic_energy": "O 70%, B 30%"}, {"frequency_cm-1": 801, "symmetry": "Ag", "relative_intensity": null, "raman_active": true, "kinetic_energy": "O 75%, B 25%", "motion": "stretches B–O"}, {"frequency_cm-1": 820, "symmetry": "B3u (∥ a)", "relative_intensity": 24, "raman_active": false, "kinetic_energy": "O 86%", "motion": "stretches B–O"}, {"frequency_cm-1": 873, "symmetry": "B3u (∥ a)", "relative_intensity": 100, "raman_active": false, "kinetic_energy": "O 57%, B 43%", "motion": "stretches B–O"}, {"frequency_cm-1": 892, "symmetry": "B1g", "relative_intensity": null, "raman_active": true, "kinetic_energy": "O 70%, B 30%", "motion": "stretches B–O"}, {"frequency_cm-1": 918, "symmetry": "Ag", "relative_intensity": null, "raman_active": true, "kinetic_energy": "O 68%, B 32%"}, {"frequency_cm-1": 931, "symmetry": "B3g", "relative_intensity": null, "raman_active": true, "kinetic_energy": "O 60%, B 40%", "motion": "stretches B–O"}, {"frequency_cm-1": 963, "symmetry": "Au", "relative_intensity": null, "raman_active": false, "kinetic_energy": "O 65%, B 35%", "motion": "stretches B–O"}, {"frequency_cm-1": 981, "symmetry": "B1g", "relative_intensity": null, "raman_active": true, "kinetic_energy": "B 52%, O 48%", "motion": "stretches B–O"}, {"frequency_cm-1": 1013, "symmetry": "B2g", "relative_intensity": null, "raman_active": true, "kinetic_energy": "B 54%, O 46%", "motion": "stretches B–O"}, {"frequency_cm-1": 1016, "symmetry": "B1u (∥ c)", "relative_intensity": 24, "raman_active": false, "kinetic_energy": "B 56%, O 44%", "motion": "stretches B–O"}, {"frequency_cm-1": 1031, "symmetry": "B1g", "relative_intensity": null, "raman_active": true, "kinetic_energy": "B 82%, O 18%", "motion": "stretches B–O"}, {"frequency_cm-1": 1059, "symmetry": "B1u (∥ c)", "relative_intensity": 80, "raman_active": false, "kinetic_energy": "B 84%, O 16%", "motion": "stretches B–O"}, {"frequency_cm-1": 1061, "symmetry": "B2u (∥ b)", "relative_intensity": 24, "raman_active": false, "kinetic_energy": "B 83%, O 17%", "motion": "stretches B–O"}, {"frequency_cm-1": 1062, "symmetry": "B3u (∥ a)", "relative_intensity": 0, "raman_active": false, "kinetic_energy": "B 59%, O 40%", "motion": "stretches B–O"}, {"frequency_cm-1": 1077, "symmetry": "Ag", "relative_intensity": null, "raman_active": true, "kinetic_energy": "B 80%, O 20%", "motion": "stretches B–O"}, {"frequency_cm-1": 1091, "symmetry": "B2u (∥ b)", "relative_intensity": 6, "raman_active": false, "kinetic_energy": "B 80%, O 20%", "motion": "stretches B–O"}, {"frequency_cm-1": 1118, "symmetry": "B2g", "relative_intensity": null, "raman_active": true, "kinetic_energy": "B 90%", "motion": "stretches B–O"}, {"frequency_cm-1": 1125, "symmetry": "Au", "relative_intensity": null, "raman_active": false, "kinetic_energy": "B 70%, O 30%", "motion": "stretches B–O"}, {"frequency_cm-1": 1136, "symmetry": "B2u (∥ b)", "relative_intensity": 83, "raman_active": false, "kinetic_energy": "B 56%, O 44%", "motion": "stretches B–O"}, {"frequency_cm-1": 1157, "symmetry": "B3g", "relative_intensity": null, "raman_active": true, "kinetic_energy": "B 65%, O 35%", "motion": "stretches B–O"}, {"frequency_cm-1": 1158, "symmetry": "B1g", "relative_intensity": null, "raman_active": true, "kinetic_energy": "B 70%, O 30%", "motion": "stretches B–O"}, {"frequency_cm-1": 1180, "symmetry": "Ag", "relative_intensity": null, "raman_active": true, "kinetic_energy": "B 57%, O 43%", "motion": "stretches B–O"}, {"frequency_cm-1": 1186, "symmetry": "B3u (∥ a)", "relative_intensity": 17, "raman_active": false, "kinetic_energy": "O 51%, B 49%", "motion": "stretches B–O"}]}, "ground_state": {"method": "r²SCAN+U", "program": "dft", "energy_above_hull_meV_per_atom": 24, "magnetic_order": "antiferromagnetic"}, "notes_on_the_results": {"notes": ["The second strongest line, at 1136 cm⁻¹, is 83% as strong as the strongest, so a small error could make them change places.", "The Born charges, as means over directions and each element's atoms, are 2.42 for Co, 2.57 for B and −1.81 for O. A line's dipole needn't follow from the mean Born charges, since their principal values run from −2.45 to −1.12 for O.", "The remaining notes are on the crystal's structure and ground state.", "The crystal lies 24 meV per atom above another structure of this formula, one from the Materials Project in space group Pbca."]}, "run_times": {"this_property": ["r²SCAN+U finite-difference Γ-point phonons with their ground state (48 atoms, 32 k-points, spin-polarised): 1.7 h on 16 vCPUs (AMD EPYC).", "r²SCAN+U single point with Berry-phase polarisation, 41 runs (48 atoms, 48 k-points, spin-polarised): 1.8 to 6.3 min each on 16 vCPUs (AMD EPYC), summing to 2.6 h.", "HSE06 single point (48 atoms, 8 k-points, spin-polarised): 4.5 min on 16 vCPUs (AMD EPYC).", "HSE06 DFPT permittivity and Born charges with their ground state (48 atoms, 8 k-points, spin-polarised): 14 min on 32 vCPUs (AMD EPYC).", "Together these used 78 vCPU-hours."]}}